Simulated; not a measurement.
{"film": "amorphous In–Ga–Zn oxide (In:Ga:Zn = 2:1:1)", "defect": "an added O₂ molecule", "series": "O₂ molecules in amorphous In–Ga–Zn oxide (In:Ga:Zn = 2:1:1), from site to site", "method": "Plane-wave PAW DFT in our DFT code, at the one k-point (¼, ¼, ¼) and at the film's own fixed lattice. r²SCAN found the structures, with the middle of a smooth cutoff at 330 eV in the searches and then at 540 eV. HSE06, DD-PBE0 and HISS are single points at those structures, at 510 eV. DD-PBE0 has 1/ε∞ = 0.267 of exact exchange, by the film's calculated ε∞, and HISS is a double range-separated hybrid. An even number of electrons was relaxed without spin, and then tested for a lower magnetic state in r²SCAN, but not in the hybrids. \"HSE06, relaxed\" is no single point, but has each structure converged again in HSE06. At each charge DFT relaxed starting structures about the site. Where a first round of those gave a form of the wanted sort, with an even number of electrons, a learned potential proposed more. The lowest form of that sort was taken, which needn't be the lowest in the cell. Where hops were searched, it then settled, step by step, into any lower minimum that it reaches with its charge kept, either over less than 0.2 eV or, if that minimum is no hop away, by a way no higher than its lowest hop. The film wasn't annealed about it. The two added O stay bonded: as a molecule at 0, a superoxide at −1 and a peroxide at −2. Unlike other even forms, the molecule was relaxed with spin, as a triplet, and has to keep at least 1.4 of its spin of 2 on its own atoms. Two separate added O may lie lower, and so may the charge −4, as two oxide ions. The first starts lay within about 3.5 Å of the chosen O, and were followed wherever they relaxed to. No dispersion correction was added, which would lower a molecule's energy in the film. Its turning and rattling are treated as harmonic vibrations, which is crude in a wide void. A formation energy has the Fermi level at the same method's conduction edge, counts O from ½O₂ at rest, and has Kumagai and Oba's correction for a charge's images. A level (q/q′) is the Fermi level at which those charges' lowest forms tie. Unless they say otherwise, levels are counted from the same method's conduction edge in the perfect cell, with its atoms at rest, so a positive one is in the band. The valence edge is that cell's highest filled level, and a level under it means that the holes would rather be in the band. Two charges' forms may lie at different places, and what is calculated from both then includes the energy of that move. The edges are from a 2×2×2 mesh through Γ. Electrons that spread over more than a quarter of the atoms are the band's, and give no value. Atoms' charges and spins, lengths and harmonic wavenumbers are r²SCAN's, the last with all but the defect's own atoms held. A free energy adds the ideal gases, those atoms' modes and an O₂'s spin states, less the chosen O's three modes for each O of the film that those atoms include or replace, and no other change in the film's vibrations or edges. To see whether the glass itself had relaxed, each of r²SCAN's forms was undone and relaxed, which can miss a gain. A form one hop away wasn't, and may include one. It's the end of a hop that was recorded, and others may end lower. In, Ga and Zn count as bonded to O, F or N within 2.65, 2.35 and 2.5 Å, and to Cl within 0.35 more. Two anions are bonded within 2.1 Å, or 2.3 with Cl. A metal's count of O leaves out an added O₂. Its bond to O is broken or made if it passes that length by 0.15 Å on both sides. Coordinates are in Å from the middle of the defect's anions, or from the O that has most of a lone hole, as are a form's distances to the chosen site and to other forms. The film's change leaves out any atom that is added or taken out, with its bonds.", "film's_making": "The film is modelled by 8 cubic, periodic and stoichiometric cells of 171 atoms, with no surface and no hydrogen of their own. A learned potential cooled each from a melt, at 10 K/ps from 1,900 to 700 K, at no pressure. r²SCAN relaxed the cells to zero pressure, though a cube keeps a shear stress of about 1 GPa, and aged them: it put a vacancy (neutral, and +2) or a proton at each O, or a hydride beside each metal atom, relaxed, undid that and relaxed again, and kept any form that was over 0.04 eV lower with no O–O or metal–metal bond. A wider search can still find lower ones. A sputtered or ALD film isn't made so, and its structure may differ.", "known_errors": "At 30 sites of ten such defects in three compositions, r²SCAN's search was repeated with up to twice the starts and other random shakes. Of their 55 forms, 51 kept their energy within 0.05 eV. The other four differed by 0.3 to 0.5 eV (20 to 35% of r²SCAN's mean gap), two each way, so a search can miss a lower form. In cells four times as large, relaxed again in r²SCAN at the lower cutoff and with no new search, 55 formation energies moved by 0.13 eV, and 39 levels by 0.12 (root mean squares; both about 9% of that gap). Those of charged added O, of two holes and of two trapped electrons moved by up to 0.5. At the same structures, 16 r²SCAN levels differed in VASP by 0.04 eV, and 47 formation energies by 0.08 (root mean squares; 3 and 6% of that gap). From each method's conduction edge, 27 two-electron levels of added O, and of N, F or Cl in an O's place, lay on average 0.60 eV higher in r²SCAN than in the RPA with G₀W₀'s edge, and 0.42 higher in HSE06 (20 and 14% of G₀W₀'s gap). DD-PBE0's and HISS's differed from the RPA's by 2 and 4% of it (root mean squares).", "lab_check": "No energy or level of this defect in an amorphous film was compared with a measurement, so those and their trends with composition are unchecked. We found no sound measured energy of a peroxide of In, Ga or Zn. In crystals, the enthalpies of making Li₂O₂, SrO₂ and BaO₂ from their metals' oxides and O₂ were compared with measured ones, at 298 K and with r²SCAN's harmonic modes. HSE06's were too high by 0.29 eV for each added O (a root mean square; 49% of their size), which misses our bar of 0.2 eV, DD-PBE0's by 49%, HISS's by 41% and r²SCAN's by 27%. HSE06's changes between metals were off by 17% of the measured changes, within our bar of 50%. HSE06's gap of amorphous InGaZnO₄ is 21% under measured ones, and DD-PBE0's and HISS's are 8 to 9% over.", "cell": {"atoms": "In36 Ga18 Zn18 O99", "side_Å": 13.07, "film's_density_g/cm³": 6.1}, "site": "cell 1, site 86, an O that was chosen beside its cell's widest void", "cell's_gap_eV": {"r²SCAN": 1.39, "HSE06": 2.46, "DD-PBE0": 3.31, "HISS": 3.38, "HSE06, relaxed": 2.52}, "calculated_static_permittivity_in_the_correction": 13.8, "charges": [{"charge": "0", "starting_structures": "28, of which 6 shared their charge with a band, or had another spin on the molecule", "it_is": "a triplet O₂ molecule", "bonds": ["O–O at 1.219 Å"], "its_anions": [{"atom": "O", "its_metals_(and_how_many_O_each_has)": "none", "Bader_charge_e": -0.09, "spin": 0.89}, {"atom": "O", "its_metals_(and_how_many_O_each_has)": "Zn at 2.49 Å (3 O)", "Bader_charge_e": -0.08, "spin": 0.89}], "from_the_chosen_site_Å": 3.15, "film's_change": {"furthest_move": "O by 0.43 Å"}, "atoms_within_3.5_Å_xyz": "O 0.22 -0.19 0.53; O -0.22 0.19 -0.53; O 1.72 1.95 0.13; O -0.74 -2.49 -0.31; Zn 0.22 -1.91 -1.80; O -2.74 -0.15 0.22; In 2.32 0.89 -1.54; In 0.91 1.69 2.28; O 1.58 -0.84 -2.40; O -0.94 0.38 2.85; In -2.31 1.43 1.55; Ga -2.42 -1.99 0.23; O -0.60 2.80 1.43; O -0.46 2.54 -1.92; O 1.97 -2.50 0.94; O 2.08 -0.01 2.81", "its_own_atoms'_wavenumbers_cm⁻¹": [1482, 241, 223, 176, 149, 88], "formation_energy_eV": {"r²SCAN": 0.79, "HSE06": 1.28, "DD-PBE0": 1.27, "HISS": 1.25, "HSE06, relaxed": 1.26}, "to_add_for_a_free_energy_eV": {"against": "0.2 bar of O₂", "100 °C": 0.64, "250 °C": 0.88}}, {"charge": "−1", "starting_structures": "14, of which 1 shared their charge with a band, or had another spin on the molecule", "it_is": "a superoxide ion", "bonds": ["O–O at 1.319 Å"], "its_anions": [{"atom": "O", "its_metals_(and_how_many_O_each_has)": "In at 2.40 Å (6 O)", "Bader_charge_e": -0.37, "spin": 0.48}, {"atom": "O", "its_metals_(and_how_many_O_each_has)": "Zn at 2.11 Å (3 O), In at 2.30 Å (5 O)", "Bader_charge_e": -0.44, "spin": 0.42}], "from_the_chosen_site_Å": 3.28, "film's_change": {"furthest_move": "O by 0.58 Å", "move_over_0.5_Å": "1 O"}, "atoms_within_3.5_Å_xyz": "O -0.09 -0.03 0.65; O 0.09 0.03 -0.65; Zn 0.09 -1.72 -1.83; O 1.58 2.13 0.06; In 2.00 0.92 -1.58; O -0.92 -2.53 -0.44; In 0.75 1.69 2.10; O -2.88 -0.04 0.10; Ga -2.51 -1.86 0.15; O 1.83 -2.40 0.89; O -1.16 0.51 2.89; O 1.44 -0.76 -2.71; In -2.42 1.50 1.44; O -0.58 2.59 -1.98; O -0.75 2.93 1.37; O 1.94 0.07 2.80", "its_own_atoms'_wavenumbers_cm⁻¹": [1176, 475, 293, 273, 207, 133], "highest_filled_Kohn–Sham_level,_where_it's_over_the_valence_edge_and_lies_at_the_defect,_from_the_conduction_edge_eV": {"r²SCAN": -0.29, "HSE06": -1.49, "DD-PBE0": -2.36, "HISS": -2.49, "HSE06, relaxed": -1.36}, "formation_energy_eV": {"r²SCAN": 0.59, "HSE06": 0.87, "DD-PBE0": 0.49, "HISS": 0.4, "HSE06, relaxed": 0.83}, "of_which_the_images'_correction_in_r²SCAN_eV": 0.06, "to_add_for_a_free_energy_eV": {"against": "0.2 bar of O₂", "100 °C": 0.71}}, {"charge": "−2", "starting_structures": "58", "it_is": "a peroxide ion", "bonds": ["O–O at 1.475 Å"], "its_anions": [{"atom": "O", "its_metals_(and_how_many_O_each_has)": "Ga at 2.13 Å (4 O), In at 2.26 Å (5 O), In at 2.36 Å (4 O)", "Bader_charge_e": -0.73}, {"atom": "O", "its_metals_(and_how_many_O_each_has)": "Zn at 2.14 Å (3 O), Ga at 2.17 Å (5 O), In at 2.34 Å (5 O)", "Bader_charge_e": -0.71}], "from_the_chosen_site_Å": 4.03, "film's_change": {"furthest_move": "O by 1.94 Å", "move_over_0.5_Å": "24 O, 9 In, 3 Ga and 4 Zn", "bonds_broken": "8 In–O, 6 Ga–O and 3 Zn–O", "bonds_made": "10 In–O, 4 Ga–O and 5 Zn–O"}, "atoms_within_3.5_Å_xyz": "O -0.31 -0.48 0.46; O 0.31 0.48 -0.46; Zn 1.10 -0.89 -1.90; Ga 1.32 1.69 1.03; Ga 1.34 -1.48 1.37; In -1.68 0.72 1.95; In -1.76 -2.06 -0.27; O 2.08 0.15 1.76; O 2.12 -1.74 -0.41; In -0.86 2.29 -1.38; O -0.60 -1.72 -2.16; O -2.38 1.54 0.17; O -0.05 1.80 2.56; O 0.38 3.13 0.18; O 2.81 1.57 -0.53; O -2.42 -1.21 1.85; O 0.30 -1.61 2.92", "its_own_atoms'_wavenumbers_cm⁻¹": [889, 437, 418, 335, 321, 275], "formation_energy_eV": {"r²SCAN": 0.05, "HSE06": 0.53, "DD-PBE0": -0.19, "HISS": -0.11, "HSE06, relaxed": 0.42}, "of_which_the_images'_correction_in_r²SCAN_eV": 0.33, "to_add_for_a_free_energy_eV": {"against": "0.2 bar of O₂"}}], "between_the_charges'_forms_in_r²SCAN_Å": {"0 and −1": 0.2, "0 and −2": 7.1, "−1 and −2": 7.2}, "levels_from_the_conduction_edge_eV": {"(0/−2)": {"r²SCAN": -0.37, "HSE06": -0.37, "DD-PBE0": -0.73, "HISS": -0.68, "HSE06, relaxed": -0.42}, "(0/−1)": {"r²SCAN": -0.19, "HSE06": -0.41, "DD-PBE0": -0.78, "HISS": -0.84, "HSE06, relaxed": -0.44}, "(−1/−2)": {"r²SCAN": -0.54, "HSE06": -0.34, "DD-PBE0": -0.68, "HISS": -0.52, "HSE06, relaxed": -0.41}}, "correlation_energy_U,_the_second_electron's_level_less_the_first's_eV": {"r²SCAN": -0.34, "HSE06": 0.07, "DD-PBE0": 0.1, "HISS": 0.32, "HSE06, relaxed": 0.03}, "stablest_of_these_charges_at_the_conduction_edge,_before_any_hop": {"r²SCAN": "−2", "HSE06": "−2", "DD-PBE0": "−2", "HISS": "−2", "HSE06, relaxed": "−2"}, "those_methods_agree_on_it": true, "notes": ["At charge −1, in r²SCAN, the highest filled level lies over the conduction edge or within 0.3 eV of it, so in a larger cell the band may take its electrons.", "At charge −2, the film doesn't go back once the defect is undone, but in r²SCAN stays 0.18 eV over where it began."], "note_on_the_runs": "A run of rough relaxations has up to four, with the time of all and the steps of the longest.", "run_times": ["rough r²SCAN relaxations of a search, in our DFT code, 8 runs (171 to 173 atoms): 64 to 3,995 s each on 8 vCPUs (AMD EPYC, Intel Xeon).", "rough r²SCAN relaxations of a search, in our DFT code, 35 runs (171 to 173 atoms): 114 to 1,897 s each on 4 vCPUs (AMD EPYC, Intel Xeon).", "relaxations with a learned potential, and not DFT, 2 runs (173 atoms): 5 to 8 s each on one shared H100.", "r²SCAN relaxation and single point, in our DFT code (173 atoms): 520 s on 16 vCPUs (AMD EPYC).", "single points in HSE06, DD-PBE0, HISS, with the search for lower states, in our DFT code, 3 runs (173 atoms): 46 to 164 s each on one H100.", "HSE06 relaxation and single point, in our DFT code, 3 runs (173 atoms): 25 to 76 s each on one H100.", "r²SCAN force constants by finite differences, in our DFT code, 4 runs (171 to 173 atoms): 387 to 1,142 s each on 8 vCPUs (AMD EPYC, Intel Xeon).", "r²SCAN relaxation and single point, in our DFT code, 3 runs (171 to 173 atoms): 181 to 1,005 s each on 8 vCPUs (AMD EPYC, Intel Xeon).", "the molecule O₂ in each method, in our DFT code (2 atoms): 291 s on 8 vCPUs (AMD EPYC).", "r²SCAN relaxation and single point, in our DFT code (171 atoms): 13 s on one H200.", "single points in HSE06, DD-PBE0, HISS, with the search for lower states, in our DFT code (171 atoms): 39 s on one H200.", "HSE06 relaxation and single point, in our DFT code (171 atoms): 28 s on one H200.", "single points in r²SCAN, HSE06, DD-PBE0, HISS, with the search for lower states, in our DFT code (171 atoms): 138 s on one H200.", "single points in HSE06, with the search for lower states, in our DFT code (171 atoms): 36 s on one H200."]}